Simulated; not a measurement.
{"formula": "Y4PtBi", "space_group": "P2_1/m", "property": "magnetic ground state among collinear orders", "method": {"name": "r²SCAN", "program": "dft", "known_error": "On metals with no moment on V to Ni or in an f shell in our tests, it told rightly whether a magnet has a net moment or is an antiferromagnet in 4 of 7, gave moments to 7 of 18 that have no magnetic order, and made weak magnets' moments several times too large. Its competing phases and elements may have used any of our builds. Put on one zero, their energies agreed within 0.13 meV per atom in nine of ten, but about one magnetic run in fifty ended in another state."}, "notes": ["The moments are spins alone, and a site's is that within a sphere whose radius is about 0.4 of its atom's shortest bond.", "A label such as Y1 counts that element's sites, in the structure's order.", "The values leave out spin–orbit coupling."], "caution": "Some of these results are doubtful; see the notes after them.", "structure": {"cell": {"a": 6.235, "b": 6.641, "c": 8.761, "beta": 109.88}, "sites": [["Y", "2e", 0.0627, 0.25, 0.3988], ["Y", "2e", 0.1011, 0.25, 0.8884], ["Y", "4f", 0.4953, 0.0006, 0.2963], ["Pt", "2e", 0.7679, 0.25, 0.5714], ["Bi", "2e", 0.6992, 0.25, 0.0443]], "relaxed_in": "r²SCAN", "starting_structure": "a calculated one from the Alexandria database"}, "values": {"magnetic_order": "antiferromagnetic", "kind_of_order_is_decided_in_this_method": true, "net_moment_μB_per_formula_unit": 0.0, "site_moments_μB": {"Y1": [0.04, -0.04], "Y2": [0.09, -0.09], "Y3": [0.03, -0.03], "Bi": [0.01, -0.01]}, "list_of_orders": [{"order": "the ground state's order (spins opposed in all of the Y2–Y2 pairs at 4.26 Å)", "energy_meV_per_magnetic_atom": -7.5}, {"order": "parallel spins", "energy_meV_per_magnetic_atom": 0}]}, "ground_state": {"method": "r²SCAN", "program": "dft", "energy_above_hull_meV_per_atom": 64}, "notes_on_the_results": {"notes": ["By their coarse meshes of k-points, the list's energies can be several meV off.", "Spins are opposed in all of the Y2–Y2 pairs at 4.26 Å and in none at 5.74 Å. Each spin is spread over several atoms or lies between them. The spin density's absolute value adds up to 0.83 μB per formula unit, and the moments within atomic spheres, without their signs, to 0.19. The state that counts as parallel spins has a net moment of 0.30 μB per formula unit, though part of that state's own spin density is opposed, so that its absolute value adds up to 0.46. DFT often gives a metal weak moments that the real one lacks, so this one's may not be real.", "This is the lowest state found from 19 collinear starts. The list's distances and energies, per magnetic atom, are from rougher runs with fewer k-points, on the structure relaxed from parallel spins. With the two compared states relaxed and with the full k-points, this state lies 10.8 meV per magnetic atom below parallel spins. Most of the moment lies outside the spheres of the atoms that count as magnetic, so these energies aren't couplings between those atoms' spins. The list leaves out the starts that lost their opposed spins, or that were compared only on other k-points. The atoms that count as magnetic here are 1/4 of the Y.", "Spin–orbit coupling takes the ground state's density of states at the Fermi level from 0.44 to 0.54 per eV per atom. The coupling's change in the states at the Fermi level is only rough, above all near a band's edge, since its tetrahedra aren't corrected for the bands' curvature."]}}